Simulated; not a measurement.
{"material": "Fm-3m Cu(111) on P-31m Ta₂N(0001)", "family": "joints between two conductors", "design": {"substrate": "Ta2N", "film": "Cu", "fit": 1}, "method": "One abrupt interface between two stoichiometric slabs in vacuum, at 0 K, with the film strained to the substrate. Indices are on the axes of each space group's standard setting. Each crystal was relaxed beforehand in r²SCAN+rVV10 in VASP. The learned potential PET-MAD ranked its faces and endings, and with D3 chose the arrangement, and but for magnetic metals and some other magnets set the film's thinning and inner displacements and each slab's far face, which DFT holds as they are. r²SCAN+rVV10 in our DFT code (PAW, 480 eV, dipole correction) relaxed up to 6 Å on each side of the interface, and the same atoms of each slab alone, for up to three pairs of endings. The values are those of the pair with the highest work of separation less the cost of its two cuts, which is the potential's less what the bare slabs gain in DFT.", "check_against_measurements": {"summary": "The works were compared with published values for 30 pairs. The 6 pairs of solid elements, whose values rest on estimated surface energies, were 0.27 J/m² off (root mean square), but the 24 of a metal on a carbide, nitride or boride, mostly measured as liquid drops and then raised by 28% (the median by which the solid metals' calculated surface energies exceed their liquids' measured surface tensions), were 1.3 J/m² too high on average, and their differences hardly beat predicting none (1.15 against 1.26 J/m²). The work functions of 41 faces, nearly all of elements, were 0.31 eV off, and 0.11 eV too low on average. Works between other compounds, and the distance, are unchecked. About a fifth of the library was added after this comparison: most of its magnets, ordered alloys and semimetals, every crystal of over 24 atoms, and those with Pr, Nd or a noble gas.", "properties": {"work of separation": {"bar": "missed, with an error in a change of 1.18 J/m², against a bar of 0.45 and 1.44 for predicting no change", "least_change_taken_as_resolved": "1.45 J/m²"}, "contact potential": {"bar": "missed, with an error in a change of 0.41 eV, against a bar of 0.30 and 0.82 for predicting no change", "least_change_taken_as_resolved": "0.45 eV"}}}, "warnings": ["Nothing tests how far the two crystals would react in time, or whether this interface could be grown. Other faces, endings or oxygen contents can give very different values."], "substrate": {"formula": "Ta2N", "space_group": "P-31m", "lattice_lengths_A": [5.279, 5.279, 4.923], "face": "(0001)", "cells_in_the_ending": 1, "outer_planes_before_relaxing": "Ta₃, N at 1.2 Å, Ta₃ at 2.4 Å", "on_the_relaxed_bare_face": "each element's outermost atom lies at a depth of 0.0 Å for Ta and 1.1 Å for N", "bare_work_function_eV": 4.92}, "film": {"formula": "Cu", "space_group": "Fm-3m", "lattice_lengths_A": [3.569, 3.569, 3.569], "face": "(111)", "cells_in_the_ending": 1, "outer_planes_before_relaxing": "Cu, Cu at 2.1 Å", "note": "The lattice lengths are the unstrained crystal's, and the bare levels the strained film's.", "bare_work_function_eV": 4.91}, "fit": "13 cells of Cu(111) on 3 of Ta₂N(0001), with [13-4] along [1-100], in 72.4 Å² and 159 atoms; the film is strained by +0.5% and +0.5% in the plane and −0.2% along its normal", "values": {"work_of_separation_J_per_m2": 4.4, "shortest_distance_across_A": 2.47, "contact_potential_eV": -0.01}, "standard_errors": {}, "definitions": {"work_of_separation_J_per_m2": "The energy to part the interface into two relaxed slabs, with the film still strained.", "shortest_distance_across_A": "The shortest distance between an atom of the substrate and one of the film.", "contact_potential_eV": "The film's work function less the substrate's, on the bare faces that join."}, "search": ["the learned potential PET-MAD, with D3's dispersion, relaxed 64 placings of 3 pairs of endings, and has a work of separation of 4.80 J/m² for this one", "Ta₂N ends, before relaxing and in one cell of its face, in Ta₃, N at 1.2 Å, Ta₃ at 2.4 Å"], "other_endings": ["in the same DFT with Ta₂N ending in N, Ta₃ at 1.2 Å, N at 2.5 Å (the cut goes through a plane of N₂, and leaves it partly filled, with N), which ranks 1.17 J/m² behind: contact potential +0.07 eV and work of separation 3.00 J/m², with a bare work function of 4.84 eV for Ta₂N and Cu–N nearest across (its joined cell's furthest atom, of N, moved 0.47 Å)"], "bonding": "shortest distance across 2.47 Å (Cu–Ta, the film's atom first); contacts within 1.17 times their covalent radii and 0.7 Å of both atoms' shortest: Cu–Ta 45.6 per nm² at 2.47–3.11 Å", "structure": {"cell_A": [[0.0, 9.144, 0.0], [-7.919, -4.572, 0.0], [0.0, 0.0, 40.32]], "symbols": "N N Ta Ta Ta N Ta Ta Ta N N Ta Ta Ta N Ta Ta Ta N N Ta Ta Ta N Ta Ta Ta N N Ta Ta Ta N Ta Ta Ta N N Ta Ta Ta N Ta Ta Ta N N Ta Ta Ta N Ta Ta Ta N N Ta Ta Ta N Ta Ta Ta N N Ta Ta Ta N Ta Ta Ta N N Ta Ta Ta N Ta Ta Ta Cu Cu Cu Cu Cu Cu Cu Cu Cu Cu Cu Cu Cu Cu Cu Cu Cu Cu Cu Cu Cu Cu Cu Cu Cu Cu Cu Cu Cu Cu Cu Cu Cu Cu Cu Cu Cu Cu Cu Cu Cu Cu Cu Cu Cu Cu Cu Cu Cu Cu Cu Cu Cu Cu Cu Cu Cu Cu Cu Cu Cu Cu Cu Cu Cu Cu Cu Cu Cu Cu Cu Cu Cu Cu Cu Cu Cu Cu", "substrate_atoms": 81, "positions_from_the_learned_potential_A": [[-2.64, 1.53, 7.38], [-5.28, 3.05, 7.37], [-6.12, 4.57, 8.32], [-6.18, 1.56, 8.32], [-3.54, 3.02, 8.32], [-5.28, 0.0, 9.56], [-4.4, 4.57, 10.74], [-7.04, 3.04, 10.74], [-4.4, 1.53, 10.74], [-2.64, 1.53, 11.98], [-5.28, 3.05, 11.98], [-6.16, 4.57, 13.23], [-6.16, 1.52, 13.23], [-3.52, 3.05, 13.23], [-5.28, 0.0, 14.44], [-4.4, 4.57, 15.65], [-7.04, 3.05, 15.65], [-4.4, 1.52, 15.66], [-2.63, 1.52, 16.91], [-5.28, 3.05, 16.91], [-6.19, 4.57, 18.15], [-6.16, 1.51, 18.13], [-3.51, 3.06, 18.14], [-5.27, 0.01, 19.35], [-4.44, 4.56, 20.52], [-7.0, 2.98, 20.56], [-4.37, 1.58, 20.55], [-5.28, -3.05, 7.38], [-7.92, -1.53, 7.37], [-0.84, 4.57, 8.32], [-0.9, 1.56, 8.32], [-6.18, -1.55, 8.32], [-7.92, -4.57, 9.56], [-7.04, -0.0, 10.74], [-1.76, 3.04, 10.74], [-7.04, -3.05, 10.74], [-5.28, -3.05, 11.98], [-0.0, 3.05, 11.98], [-0.88, 4.57, 13.23], [-0.88, 1.52, 13.23], [-6.16, -1.52, 13.23], [0.0, 0.0, 14.44], [-7.04, -0.0, 15.65], [-1.76, 3.05, 15.66], [-7.04, -3.05, 15.66], [-5.29, 6.09, 16.91], [-7.92, -1.53, 16.91], [-0.9, 4.57, 18.12], [-0.87, 1.51, 18.16], [-6.15, -1.51, 18.14], [-0.02, -0.01, 19.4], [-7.08, 0.02, 20.54], [-1.68, 3.07, 20.54], [-6.96, -3.04, 20.57], [-7.92, 1.53, 7.38], [-2.64, 7.62, 7.37], [-3.48, 0.0, 8.32], [-3.54, 6.13, 8.32], [-0.9, 7.59, 8.32], [-2.64, 4.58, 9.56], [-1.76, -0.0, 10.74], [-4.4, -1.53, 10.74], [-1.76, 6.1, 10.74], [-7.92, 1.53, 11.98], [-2.64, -1.52, 11.98], [-3.52, 0.0, 13.23], [-3.52, 6.1, 13.23], [-0.88, 7.62, 13.23], [-2.64, 4.57, 14.44], [-1.76, -0.0, 15.66], [-4.4, -1.52, 15.65], [-1.76, 6.1, 15.66], [-0.0, 6.1, 16.91], [-2.64, -1.52, 16.91], [-3.52, 0.0, 18.15], [-3.52, 6.08, 18.13], [-0.88, 7.63, 18.16], [-2.63, 4.58, 19.33], [-1.83, 0.02, 20.61], [-4.43, -1.55, 20.56], [-1.77, 6.14, 20.56], [-3.27, 3.51, 32.95], [-1.85, 3.86, 30.93], [-2.86, 4.92, 28.9], [-3.28, 3.51, 26.84], [-1.88, 3.81, 24.78], [-2.87, 4.78, 22.7], [-5.1, 1.75, 32.95], [-3.68, 2.1, 30.93], [-4.69, 3.16, 28.9], [-5.11, 1.76, 26.86], [-3.76, 2.07, 24.84], [-4.8, 3.18, 22.72], [-2.66, 1.04, 32.95], [-1.24, 1.4, 30.93], [-2.25, 2.46, 28.9], [-2.68, 1.06, 26.9], [-1.28, 1.44, 24.94], [-2.57, 2.21, 22.76], [-6.92, -0.01, 32.95], [-5.5, 0.34, 30.93], [-6.51, 1.4, 28.9], [-6.91, -0.0, 26.88], [-5.5, 0.32, 24.82], [-6.34, 1.34, 22.73], [-4.49, -0.71, 32.95], [-3.07, -0.36, 30.93], [-4.08, 0.7, 28.9], [-4.49, -0.71, 26.88], [-3.05, -0.4, 24.91], [-4.06, 0.28, 22.77], [-2.05, 7.73, 32.95], [-0.63, 8.08, 30.93], [-1.64, -0.0, 28.9], [-2.04, 7.71, 26.89], [-0.55, 8.08, 24.95], [-1.52, -0.03, 23.07], [-0.83, 2.8, 32.95], [-7.33, -1.42, 30.93], [-0.42, 4.22, 28.9], [-0.83, 2.83, 26.89], [-7.34, -1.37, 24.84], [-0.51, 4.36, 22.76], [-6.32, -2.47, 32.95], [-4.89, -2.12, 30.93], [-5.9, -1.06, 28.9], [-6.29, -2.45, 26.87], [-4.84, -2.08, 24.78], [-6.05, -1.12, 22.72], [-3.88, 5.97, 32.95], [-2.46, 6.32, 30.93], [-3.47, -1.76, 28.9], [-3.87, 5.97, 26.84], [-2.37, 6.27, 24.81], [-3.09, 7.22, 22.73], [-1.44, 5.27, 32.95], [-0.02, 5.62, 30.93], [-1.03, 6.68, 28.9], [-1.43, 5.25, 26.86], [-7.89, 1.04, 24.83], [-0.64, 6.85, 22.78], [-0.22, 0.34, 32.95], [-6.72, -3.88, 30.93], [-7.73, -2.82, 28.9], [-0.21, 0.36, 26.9], [-6.71, -3.76, 24.84], [-0.15, 1.98, 22.82], [-5.71, 4.21, 32.95], [-4.29, 4.56, 30.93], [-5.3, 5.62, 28.9], [-5.7, 4.22, 26.84], [-4.3, 4.58, 24.77], [-5.18, 5.79, 22.71], [-7.53, 2.45, 32.95], [-6.11, 2.8, 30.93], [-7.12, 3.86, 28.9], [-7.51, 2.44, 26.9], [-6.13, 2.84, 24.79], [-7.05, 4.25, 22.77]], "relaxed_positions_A": [[-2.64, 1.53, 7.38], [-5.28, 3.05, 7.37], [-6.12, 4.57, 8.32], [-6.18, 1.56, 8.32], [-3.54, 3.02, 8.32], [-5.28, 0.0, 9.56], [-4.4, 4.57, 10.74], [-7.04, 3.04, 10.74], [-4.4, 1.53, 10.74], [-2.64, 1.53, 11.98], [-5.28, 3.05, 11.98], [-6.16, 4.57, 13.23], [-6.16, 1.52, 13.23], [-3.52, 3.05, 13.23], [-5.28, 0.0, 14.44], [-4.4, 4.57, 15.65], [-7.04, 3.05, 15.65], [-4.39, 1.52, 15.65], [-2.64, 1.52, 16.9], [-5.28, 3.05, 16.9], [-6.17, 4.57, 18.14], [-6.15, 1.52, 18.13], [-3.51, 3.05, 18.13], [-5.27, 0.01, 19.36], [-4.44, 4.55, 20.52], [-6.99, 2.96, 20.54], [-4.36, 1.6, 20.55], [-5.28, -3.05, 7.38], [-7.92, -1.53, 7.37], [-0.84, 4.57, 8.32], [-0.9, 1.56, 8.32], [-6.18, -1.55, 8.32], [-7.92, -4.57, 9.56], [-7.04, -0.0, 10.74], [-1.76, 3.04, 10.74], [-7.04, -3.05, 10.74], [-5.28, -3.05, 11.98], [-0.0, 3.05, 11.98], [-0.88, 4.57, 13.23], [-0.88, 1.52, 13.23], [-6.16, -1.52, 13.23], [0.0, 0.0, 14.44], [-7.04, 0.0, 15.65], [-1.76, 3.05, 15.66], [-7.04, -3.05, 15.65], [-5.28, 6.1, 16.9], [-7.92, -1.53, 16.9], [-0.89, 4.57, 18.12], [-0.88, 1.51, 18.16], [-6.15, -1.52, 18.13], [-0.01, -0.01, 19.39], [-7.08, 0.01, 20.54], [-1.64, 3.06, 20.54], [-6.96, -3.03, 20.56], [-7.92, 1.53, 7.38], [-2.64, 7.62, 7.37], [-3.48, 0.0, 8.32], [-3.54, 6.13, 8.32], [-0.9, 7.59, 8.32], [-2.64, 4.58, 9.56], [-1.76, -0.0, 10.74], [-4.4, -1.53, 10.74], [-1.76, 6.1, 10.74], [-7.92, 1.53, 11.98], [-2.64, -1.52, 11.98], [-3.52, 0.0, 13.23], [-3.52, 6.1, 13.23], [-0.88, 7.62, 13.23], [-2.64, 4.57, 14.44], [-1.75, -0.0, 15.66], [-4.4, -1.52, 15.65], [-1.76, 6.1, 15.65], [0.0, 6.1, 16.9], [-2.64, -1.52, 16.9], [-3.52, 0.0, 18.15], [-3.51, 6.09, 18.13], [-0.88, 7.63, 18.15], [-2.63, 4.57, 19.34], [-1.84, -0.04, 20.62], [-4.41, -1.58, 20.54], [-1.74, 6.12, 20.56], [-3.27, 3.49, 32.99], [-1.85, 3.84, 30.97], [-2.86, 4.9, 28.94], [-3.28, 3.51, 26.87], [-1.88, 3.83, 24.8], [-2.9, 4.78, 22.69], [-5.1, 1.73, 32.99], [-3.68, 2.08, 30.97], [-4.69, 3.15, 28.94], [-5.12, 1.76, 26.89], [-3.77, 2.08, 24.84], [-4.84, 3.2, 22.73], [-2.66, 1.03, 32.99], [-1.24, 1.38, 30.97], [-2.25, 2.44, 28.94], [-2.68, 1.05, 26.92], [-1.27, 1.45, 24.96], [-2.59, 2.26, 22.76], [-6.93, -0.03, 32.99], [-5.5, 0.33, 30.97], [-6.51, 1.39, 28.94], [-6.92, -0.0, 26.9], [-5.51, 0.34, 24.82], [-6.34, 1.34, 22.71], [-4.49, -0.73, 32.99], [-3.07, -0.38, 30.97], [-4.08, 0.68, 28.94], [-4.5, -0.71, 26.9], [-3.06, -0.39, 24.93], [-4.06, 0.3, 22.76], [-2.05, 7.71, 32.99], [-0.63, 8.06, 30.97], [-1.64, -0.02, 28.94], [-2.05, 7.71, 26.92], [-0.57, 8.1, 24.95], [-1.57, 0.02, 23.07], [-0.83, 2.79, 32.99], [-7.33, -1.43, 30.97], [-0.42, 4.2, 28.94], [-0.83, 2.83, 26.91], [-7.34, -1.36, 24.84], [-0.54, 4.4, 22.75], [-6.32, -2.49, 32.99], [-4.9, -2.14, 30.97], [-5.91, -1.07, 28.94], [-6.3, -2.45, 26.89], [-4.84, -2.07, 24.79], [-6.05, -1.13, 22.72], [-3.88, 5.95, 32.99], [-2.46, 6.3, 30.97], [-3.47, -1.78, 28.94], [-3.87, 5.97, 26.86], [-2.38, 6.28, 24.83], [-3.1, 7.22, 22.74], [-1.44, 5.25, 32.99], [-0.02, 5.6, 30.97], [-1.03, 6.66, 28.94], [-1.44, 5.25, 26.89], [-7.9, 1.05, 24.84], [-0.65, 6.89, 22.79], [-0.23, 0.33, 32.99], [-6.72, -3.89, 30.97], [-7.73, -2.83, 28.94], [-0.21, 0.36, 26.93], [-6.72, -3.76, 24.84], [-0.15, 1.99, 22.81], [-5.71, 4.19, 32.99], [-4.29, 4.55, 30.97], [-5.3, 5.61, 28.94], [-5.71, 4.22, 26.87], [-4.3, 4.58, 24.79], [-5.21, 5.78, 22.71], [-7.54, 2.44, 32.99], [-6.11, 2.79, 30.97], [-7.12, 3.85, 28.94], [-7.52, 2.44, 26.92], [-6.16, 2.84, 24.79], [-7.09, 4.26, 22.75]], "largest_force_eV_per_A": 0.07}, "run_times": ["structure search with the learned potential PET-MAD and D3 (159 atoms): 312 s on 16 vCPUs (Intel Xeon).", "r²SCAN+rVV10 relaxation of a slab in our DFT code, 5 runs (78 to 159 atoms): 92 to 516 s each on 16 vCPUs (AMD EPYC).", "r²SCAN+rVV10 single point of a slab in our DFT code, 5 runs (78 to 159 atoms): 69 to 770 s each on 16 vCPUs (AMD EPYC, Intel Xeon)."]}